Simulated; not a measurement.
{"formula": "Tl(BF4)F", "space_group": "P-1", "property": "orbital make-up of the electronic states", "method": {"name": "r²SCAN, with Löwdin's projections of the states", "program": "our DFT code", "known_error": "In our tests on 61 crystals, our DFT code and VASP agreed within 0.05 eV on a centre and 1 point on a share nine times in ten, but another choice of orbitals often changes a share by 10 to 60% of itself, and typically moves a centre by 0.1 eV, or by 0.3 for an early metal's d and 0.7 for a metal's p."}, "notes": ["Our DFT code projects the states on free atoms' orbitals, made orthogonal by Löwdin's method, and our own script averages over energy, so counts and shares are approximate.", "A shell's centre is the mean energy of the middle 80% of its filled states, over all its element's atoms, and its marks are the means around their 10% and 90% points. Its count includes its share of the bonds, so a formally empty shell has one too.", "What a shell has below the lowest energy that is counted, as in the 2s bands of N, O and F, is left out, so its count can be short.", "Energies are from the valence-band top, and states are counted down to −12 eV, or −17 for Tl 6s. A shell may have gaps between its marks, so its centre is a mean and needn't be a level. Weight in a distant band can pull a mark far out, and the centre too.", "The shares of the highest filled and the lowest empty state are means over any states that are degenerate with them. Those within 0.3 eV can differ, since a flatter band nearby can outweigh that state.", "The rest of the states lies in shells that aren't named, such as most elements' outer s, or in no orbital, as between the atoms.", "These states are calculated without spin–orbit coupling, which would split Tl 6p.", "The remaining notes are on the crystal's structure and ground state.", "The gap of a halide in r²SCAN is typically 25 to 35% too narrow, by our tests."], "structure": {"cell": {"a": 4.94, "b": 6.942, "c": 7.329, "alpha": 60.1, "beta": 81.6, "gamma": 83.99}, "sites": [["Tl", "1a", 0, 0, 0], ["Tl", "1h", 0.5, 0.5, 0.5], ["B", "2i", 0.0565, 0.3274, 0.3004], ["F", "2i", 0.142, 0.5321, 0.1409], ["F", "2i", 0.2362, 0.6745, 0.6719], ["F", "2i", 0.1317, 0.3022, 0.4964], ["F", "2i", 0.1631, 0.1542, 0.2724], ["F", "2i", 0.5105, 0.2234, 0.7778]], "relaxed_in": "r²SCAN", "starting_structure": "a calculated one from the Alexandria database"}, "values": {"filled_shells": {"Tl 6s": {"electrons_per_atom": 1.3, "centre_eV": -2.11, "lower_mark_eV": -6.3, "upper_mark_eV": -0.1}, "Tl 6p": {"electrons_per_atom": 0.4, "centre_eV": -3.87, "lower_mark_eV": -6.6, "upper_mark_eV": -2.1}, "B 2p": {"electrons_per_atom": 0.8, "centre_eV": -5.65, "lower_mark_eV": -6.4, "upper_mark_eV": -4.2}, "F 2p": {"electrons_per_atom": 5.5, "centre_eV": -3.28, "lower_mark_eV": -6.3, "upper_mark_eV": -1.7}}, "shares_within_0.3_eV_of_the_valence_band_top_percent": {"Tl 6s": 67, "F 2p": 31, "Tl 6p": 1, "the rest": 1}, "shares_within_0.3_eV_of_the_conduction_band_bottom_percent": {"Tl 6s": 53, "F 2p": 34, "Tl 6p": 5, "B 2p": 1, "the rest": 7}, "shares_of_the_highest_filled_state_percent": {"Tl 6s": 65, "F 2p": 33, "the rest": 1}, "shares_of_the_lowest_empty_state_percent": {"Tl 6s": 51, "F 2p": 30, "Tl 6p": 10, "B 2p": 1, "the rest": 8}}, "ground_state": {"method": "r²SCAN", "program": "our DFT code", "energy_above_hull_meV_per_atom": 24, "magnetic_order": "none"}, "run_times": {"this_property": ["Our DFT code, r²SCAN single point with density of states (14 atoms, 80 k-points, 972-point k-mesh for the density of states): 26 s on 16 vCPUs (AMD EPYC)."]}}